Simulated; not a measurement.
{"material": "amorphous Sc₁O₁.₀₉N₀.₂₇ on GaN", "family": "amorphous insulators on GaN and silicon carbide", "design": {"channel": "GaN", "host": "Sc", "guest": "Sc", "share": 0.5, "nitrogen": 0.2}, "what": "one cell of amorphous Sc₁O₁.₀₉N₀.₂₇", "formula": "Sc47N13O51", "method": "Quenched from the melt with the learned potential PET-MAD, which also gave the vibrations, and relaxed with its cell in r²SCAN (our DFT code). The gap with vibrations is from one snapshot, so its difference from the gap at rest is noisy. A gap is at Γ. It passes over one filled level for every 20 anions, and up to as many empty ones that are spread over fewer than ten atoms. Our DFT code is version 0.2.0, and VASP is version 6.6.1, in our patched build r10. PET-MAD gives forces in two ways, as the gradient of its energy and by a quicker direct prediction, which needn't agree with it. This cell was quenched with the gradient, and the glasses in the method's own check against measurements with the direct forces. The optical permittivity is from r²SCAN in VASP.", "check_against_measurements": {"summary": "Barriers for holes were compared with 18 photoemission values from three groups, mostly of simple oxides on GaN. A change of insulator within one group's values was 0.63 eV off, against 1.03 eV for predicting no change, but among the metal oxides alone it was hardly better than predicting no change. Barriers for electrons failed the same check (1.6 eV off, no better than no change), and oxynitrides, the interface's own dipole and the other properties are unchecked.", "properties": {"barrier for holes": {"bar": "missed, with an error in a change of 0.63 eV, where 0.5 was allowed and predicting no change gives 1.03", "least_change_taken_as_resolved": "0.65 eV"}}, "failed": {"barrier for electrons": "an error in a change of 1.63 eV, against a bar of 0.50 and 1.60 for predicting no change"}}, "known_limit": "Against 12 measured cases on GaN and SiC, ten of this method's conduction edges were within about 0.8 eV, as often high as low. MgO's was about 3 eV too low, and that of an oxide of Al and Ti 1.5 eV too high. So a change in the barrier for electrons between insulators was no better than predicting none.", "caveats": ["By our own rule, a cell is partly crystallised if its cations' strongest Bragg peak is over half a perfect crystal's. Glassy ones have 0.15 to 0.4 of it, and some lie between.", "The hybrid's gaps of these glasses can miss those of real films by about 2 eV either way. Silica's is 9.9 eV against a measured 8.9 (Afanas'ev and Stesmans, 2000), and MgO's barriers on GaN are 2.3 eV for holes and 0.1 for electrons, against a measured 1.2 and 2.8 (Supardan and colleagues, 2019)."], "quench_ps": 13.8, "partly_crystallised": false, "density_g_cm3": 3.614, "optical_permittivity_zz": 4.715, "gap_ev": {"r2scan": 3.423, "hse06": 4.364, "dielectric_dependent_pbe0": 4.794, "dielectric_dependent_pbe0_with_vibrations": 4.46}, "cations": {"Sc": {"anions_around": 5.66, "median_bond_angstrom": 2.118}}, "largest_force_left_ev_angstrom": 0.037, "structure_from_learned_potential": {"lattice_angstrom": [[11.286, 0.0, 0.0], [0.0, 11.286, 0.0], [0.0, 0.0, 11.286]], "sites_fractional": [["Sc", 0.6319, 0.1649, 0.8118], ["N", 0.7683, 0.6378, 0.4748], ["N", 0.2724, 0.9418, 0.739], ["Sc", 0.35, 0.5475, 0.2004], ["Sc", 0.34, 0.7752, 0.7006], ["Sc", 0.6389, 0.6833, 0.7272], ["Sc", 0.0253, 0.2316, 0.8244], ["N", 0.7457, 0.7133, 0.1733], ["O", 0.4981, 0.134, 0.9313], ["O", 0.655, 0.3048, 0.9628], ["Sc", 0.797, 0.8893, 0.2526], ["N", 0.8649, 0.2569, 0.1742], ["Sc", 0.5304, 0.0676, 0.3118], ["O", 0.7819, 0.9506, 0.4232], ["Sc", 0.4358, 0.9664, 0.8663], ["O", 0.5019, 0.0592, 0.7231], ["O", 0.4791, 0.6161, 0.3462], ["O", 0.9188, 0.2009, 0.447], ["O", 0.4414, 0.4161, 0.8762], ["Sc", 0.5795, 0.2068, 0.5415], ["Sc", 0.3335, 0.3037, 0.4613], ["O", 0.2783, 0.4421, 0.7099], ["O", 0.1126, 0.3542, 0.2042], ["O", 0.1698, 0.3804, 0.4804], ["O", 0.2751, 0.5364, 0.0374], ["O", 0.7909, 0.5534, 0.7432], ["Sc", 0.0818, 0.7546, 0.5064], ["O", 0.9898, 0.3806, 0.6447], ["Sc", 0.4327, 0.5864, 0.9517], ["O", 0.7071, 0.8284, 0.6476], ["Sc", 0.9936, 0.1256, 0.1684], ["N", 0.8467, 0.4889, 0.998], ["O", 0.5034, 0.4527, 0.1308], ["Sc", 0.4606, 0.4165, 0.6932], ["Sc", 0.955, 0.4962, 0.8377], ["Sc", 0.0621, 0.2418, 0.5423], ["Sc", 0.5966, 0.6006, 0.2098], ["Sc", 0.9565, 0.4132, 0.1383], ["Sc", 0.3417, 0.7307, 0.4254], ["O", 0.5068, 0.8168, 0.7711], ["N", 0.2014, 0.1822, 0.8039], ["O", 0.6107, 0.6178, 0.8988], ["N", 0.4773, 0.6934, 0.0983], ["Sc", 0.8611, 0.621, 0.3147], ["O", 0.3972, 0.9429, 0.2709], ["O", 0.3672, 0.1753, 0.3437], ["Sc", 0.881, 0.6597, 0.044], ["Sc", 0.8813, 0.5346, 0.5756], ["O", 0.0853, 0.3925, 0.8926], ["O", 0.7623, 0.4008, 0.521], ["O", 0.0151, 0.6568, 0.919], ["Sc", 0.8195, 0.2392, 0.9966], ["Sc", 0.7018, 0.4544, 0.8804], ["O", 0.1581, 0.101, 0.2402], ["Sc", 0.8927, 0.9744, 0.9627], ["O", 0.9828, 0.131, 0.6659], ["N", 0.0341, 0.9192, 0.8506], ["Sc", 0.2555, 0.3523, 0.877], ["N", 0.7241, 0.1392, 0.6358], ["O", 0.9226, 0.4482, 0.3143], ["O", 0.8119, 0.7943, 0.9255], ["O", 0.0012, 0.616, 0.1756], ["Sc", 0.6193, 0.5236, 0.473], ["Sc", 0.8027, 0.3105, 0.3449], ["O", 0.0151, 0.6136, 0.6971], ["Sc", 0.1694, 0.0357, 0.9235], ["O", 0.3047, 0.2733, 0.0331], ["Sc", 0.8034, 0.3002, 0.6599], ["O", 0.4108, 0.2551, 0.6195], ["Sc", 0.9475, 0.7723, 0.7879], ["Sc", 0.6354, 0.7663, 0.013], ["N", 0.1925, 0.8447, 0.3918], ["Sc", 0.5303, 0.3416, 0.284], ["Sc", 0.2554, 0.0185, 0.3646], ["O", 0.2381, 0.6735, 0.5732], ["O", 0.2098, 0.7842, 0.1101], ["Sc", 0.0886, 0.9782, 0.6882], ["O", 0.6544, 0.9822, 0.2112], ["Sc", 0.8534, 0.0626, 0.5448], ["Sc", 0.1824, 0.6737, 0.9759], ["O", 0.9427, 0.7784, 0.3523], ["Sc", 0.1483, 0.5141, 0.6193], ["N", 0.9727, 0.8599, 0.6099], ["Sc", 0.1088, 0.7581, 0.2502], ["O", 0.5013, 0.3798, 0.4687], ["O", 0.673, 0.4589, 0.3024], ["O", 0.4344, 0.8155, 0.5455], ["O", 0.2054, 0.1244, 0.5274], ["Sc", 0.3169, 0.1134, 0.6776], ["O", 0.9193, 0.9589, 0.1459], ["O", 0.3365, 0.3917, 0.2907], ["Sc", 0.6112, 0.0663, 0.059], ["O", 0.3127, 0.6862, 0.859], ["O", 0.6281, 0.3363, 0.7262], ["O", 0.3116, 0.9702, 0.997], ["N", 0.0027, 0.1361, 0.9843], ["Sc", 0.2578, 0.2507, 0.1979], ["O", 0.5397, 0.5694, 0.6369], ["N", 0.7462, 0.0802, 0.939], ["Sc", 0.3816, 0.8585, 0.1164], ["O", 0.536, 0.91, 0.0097], ["O", 0.0304, 0.5808, 0.4694], ["Sc", 0.4829, 0.2981, 0.0181], ["O", 0.5217, 0.0474, 0.4863], ["O", 0.8566, 0.3181, 0.8312], ["O", 0.6429, 0.2178, 0.3692], ["Sc", 0.5578, 0.9272, 0.6136], ["O", 0.5264, 0.1978, 0.1653], ["Sc", 0.11, 0.4764, 0.3395], ["Sc", 0.8205, 0.8065, 0.5142], ["O", 0.2205, 0.6175, 0.3058]]}, "structure_after_r2scan": {"lattice_angstrom": [[11.186, 0.113, -0.092], [0.113, 11.16, -0.081], [-0.092, -0.081, 11.453]], "sites_fractional": [["Sc", 0.6333, 0.1644, 0.813], ["N", 0.7644, 0.636, 0.4713], ["N", 0.2718, 0.9415, 0.7374], ["Sc", 0.3456, 0.551, 0.1957], ["Sc", 0.3427, 0.7743, 0.6971], ["Sc", 0.6373, 0.6824, 0.7308], ["Sc", 0.0256, 0.2299, 0.8241], ["N", 0.7477, 0.7097, 0.1765], ["O", 0.5002, 0.1335, 0.9314], ["O", 0.6556, 0.3059, 0.9614], ["Sc", 0.8022, 0.8872, 0.2549], ["N", 0.8626, 0.2531, 0.1741], ["Sc", 0.5373, 0.0634, 0.3147], ["O", 0.7706, 0.949, 0.425], ["Sc", 0.438, 0.9655, 0.8668], ["O", 0.5012, 0.0591, 0.725], ["O", 0.4777, 0.6173, 0.3472], ["O", 0.9195, 0.1972, 0.4457], ["O", 0.4421, 0.4148, 0.8767], ["Sc", 0.5803, 0.2082, 0.5404], ["Sc", 0.3302, 0.299, 0.4618], ["O", 0.2751, 0.4464, 0.7129], ["O", 0.1113, 0.3525, 0.2026], ["O", 0.1684, 0.3839, 0.4818], ["O", 0.2721, 0.5437, 0.0317], ["O", 0.7892, 0.5528, 0.7426], ["Sc", 0.0779, 0.7598, 0.4978], ["O", 0.9864, 0.3817, 0.6438], ["Sc", 0.4311, 0.5869, 0.9514], ["O", 0.7142, 0.8244, 0.6561], ["Sc", 0.9986, 0.123, 0.1674], ["N", 0.8487, 0.4874, 0.9977], ["O", 0.4984, 0.4502, 0.136], ["Sc", 0.4582, 0.4181, 0.6951], ["Sc", 0.9553, 0.4973, 0.8365], ["Sc", 0.0614, 0.244, 0.5414], ["Sc", 0.5958, 0.5991, 0.2143], ["Sc", 0.9531, 0.4117, 0.1437], ["Sc", 0.3416, 0.7328, 0.4254], ["O", 0.509, 0.8186, 0.7686], ["N", 0.2039, 0.1806, 0.8035], ["O", 0.6092, 0.6183, 0.8994], ["N", 0.477, 0.6914, 0.1008], ["Sc", 0.8631, 0.6198, 0.3172], ["O", 0.4021, 0.9402, 0.2732], ["O", 0.3759, 0.1788, 0.3387], ["Sc", 0.885, 0.6585, 0.0463], ["Sc", 0.8787, 0.532, 0.5743], ["O", 0.085, 0.39, 0.889], ["O", 0.7577, 0.3985, 0.5223], ["O", 0.0136, 0.6575, 0.9179], ["Sc", 0.8226, 0.2397, 0.9957], ["Sc", 0.7021, 0.4538, 0.8789], ["O", 0.1647, 0.1016, 0.2387], ["Sc", 0.8953, 0.9692, 0.9676], ["O", 0.9875, 0.1316, 0.6625], ["N", 0.0329, 0.9137, 0.8501], ["Sc", 0.2562, 0.3529, 0.8761], ["N", 0.7258, 0.1362, 0.6365], ["O", 0.9226, 0.4448, 0.3172], ["O", 0.81, 0.7941, 0.9318], ["O", 0.0005, 0.6138, 0.181], ["Sc", 0.6132, 0.524, 0.4732], ["Sc", 0.801, 0.3077, 0.3442], ["O", 0.0112, 0.616, 0.6973], ["Sc", 0.1708, 0.0338, 0.9202], ["O", 0.3054, 0.2772, 0.0324], ["Sc", 0.8015, 0.3004, 0.6617], ["O", 0.4118, 0.2568, 0.6201], ["Sc", 0.9375, 0.7717, 0.7851], ["Sc", 0.6379, 0.763, 0.018], ["N", 0.1909, 0.8515, 0.3897], ["Sc", 0.5236, 0.3381, 0.2863], ["Sc", 0.2622, 0.0215, 0.3643], ["O", 0.2368, 0.6767, 0.5694], ["O", 0.2108, 0.7867, 0.1107], ["Sc", 0.087, 0.9738, 0.6912], ["O", 0.6582, 0.9789, 0.2077], ["Sc", 0.8562, 0.0599, 0.5429], ["Sc", 0.1831, 0.6859, 0.9679], ["O", 0.9415, 0.781, 0.3553], ["Sc", 0.147, 0.5199, 0.6176], ["N", 0.969, 0.8639, 0.6055], ["Sc", 0.1075, 0.7645, 0.2465], ["O", 0.4973, 0.379, 0.4683], ["O", 0.6689, 0.453, 0.3049], ["O", 0.4371, 0.8166, 0.5454], ["O", 0.2155, 0.1355, 0.5201], ["Sc", 0.319, 0.113, 0.6758], ["O", 0.9284, 0.9513, 0.1487], ["O", 0.3277, 0.3964, 0.2916], ["Sc", 0.6139, 0.0659, 0.0597], ["O", 0.3167, 0.6911, 0.8563], ["O", 0.6284, 0.3376, 0.7285], ["O", 0.3131, 0.9694, 0.9946], ["N", 0.0058, 0.1346, 0.9851], ["Sc", 0.2608, 0.2506, 0.1944], ["O", 0.5353, 0.571, 0.6377], ["N", 0.7486, 0.0788, 0.9404], ["Sc", 0.3837, 0.8601, 0.1171], ["O", 0.5371, 0.9081, 0.0102], ["O", 0.0266, 0.5824, 0.4687], ["Sc", 0.4843, 0.299, 0.0196], ["O", 0.5177, 0.0482, 0.4886], ["O", 0.8563, 0.3166, 0.831], ["O", 0.6427, 0.2136, 0.3714], ["Sc", 0.5609, 0.928, 0.6156], ["O", 0.5263, 0.1959, 0.1649], ["Sc", 0.1144, 0.4774, 0.3381], ["Sc", 0.8134, 0.8052, 0.5147], ["O", 0.2182, 0.6231, 0.3052]]}, "run_times": ["r²SCAN and HSE06 on the channel's crystal in our DFT code (4 atoms): 11 s on 16 vCPUs (Intel Xeon).", "melt and quench of the insulator on the channel with PET-MAD, 10 runs (292 atoms): 821 to 1,884 s each on 16 vCPUs (AMD EPYC, Intel Xeon).", "r²SCAN relaxation of the stack in our DFT code, 10 runs (382 atoms): 404 to 891 s each on 16 vCPUs (AMD EPYC, Intel Xeon).", "melt, quench and vibrations of the glass with PET-MAD, on its energy's gradient, 6 runs (111 atoms): 4,230 to 4,331 s each on 4 vCPUs (AMD EPYC).", "r²SCAN relaxation of the glass in our DFT code, 6 runs (111 atoms): 90 to 473 s each on 16 vCPUs (AMD EPYC).", "levels of the glass in our DFT code, once with HSE06 and twice with dielectric-dependent PBE0, 6 runs (111 atoms): 248 to 349 s each on 16 vCPUs (AMD EPYC, Intel Xeon)."]}